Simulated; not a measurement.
{"formula": "Ni3PdAl4", "space_group": "P4/mmm", "property": "optical response and colour of a metal", "method": {"name": "r²SCAN", "program": "dft", "known_error": "In our tests on 21 metals, its reflectance near 633 nm missed the measured one by 4 percentage points in the median, but by 19 to 28 in copper, TiN and AuAl₂, and in an earlier test by 38 in VN."}, "notes": ["The spectrum is that of independent particles, without local fields or spin–orbit coupling. The free electrons' damping isn't calculated, but taken as 0.1 eV. The transitions between bands are smeared by 0.1 eV, and their lifetimes, which would smooth peaks and dips, are left out.", "A reflectance is a flat surface's at normal incidence, and the colour is that of its mirror reflection in daylight. They and ε are means over polarisations. The film is free-standing and has that mean ε, and the sunlight is AM1.5G. The sphere is far smaller than the wavelength, and a value for a range is a mean over photon energy. The dip is the lowest clear local minimum from 390 to 750 nm, and its place is only rough.", "The lowest plasmon is taken as the first energy at which ε₁ rises through zero with an ε₂ under 2, or under 5 if that zero is sharp. The strongest peak of energy loss can lie far higher. Over 8 eV ε₁ often grazes zero, so the plasmon can be many eV wide, and another zero could have counted. Its energy hasn't been tested against measurement."], "values": {"unscreened_plasma_energy_of_free_electrons_eV": 7.18, "least_unscreened_plasma_energy_over_polarisations_eV": 7.06, "polarisation_of_plasmon_and_onset": "none, as they are those of the mean ε", "lowest_plasmon_eV": 18.07, "interband_onset_eV": null, "reflectance_percent": {"450 nm": 45, "550 nm": 31, "633 nm": 34, "650 nm": 39}, "permittivity_at_633_nm": {"ε1": -0.42, "ε2": 5.4}, "dip_in_reflectance": {"wavelength_nm": 580, "reflectance_percent": 29}, "interband_ε2": {"0.5 eV": 18, "0.75 eV": 4.9, "1 eV": 2.1, "1.25 eV": 2.5, "1.5 eV": 3.7, "2 eV": 4.9, "3 eV": 14, "5 eV": 7.9}, "plasmonic_quality_−ε1/ε2_at_633_nm": 0.08, "colour_CIELAB": {"L*": 64, "a*": 4, "b*": -15, "C*": 15}, "sunlight_absorbed_by_an_opaque_piece_percent": 36, "daylight_through_a_10_nm_film_percent": 49, "width_of_hyperbolic_range_eV": 0.0, "absorption_of_a_small_sphere_in_water_um2_per_um3": {"400 to 700 nm": 20, "700 to 1350 nm": 8.6}, "mean_interband_ε2_from_800_to_2500_nm": 4.8}, "structure": {"cell": {"a": 4.11, "c": 5.872}, "sites": [["Ni", "1a", 0, 0, 0], ["Ni", "1b", 0, 0, 0.5], ["Ni", "1c", 0.5, 0.5, 0], ["Pd", "1d", 0.5, 0.5, 0.5], ["Al", "4i", 0, 0.5, 0.2392]], "relaxed_in": "r²SCAN", "starting_structure": "a calculated one from the Alexandria database"}, "ground_state": {"method": "r²SCAN", "program": "dft", "energy_above_hull_meV_per_atom": 33, "magnetic_order": "none"}, "notes_on_the_results": {"notes": ["The free electrons' plasma energy is 7.18 eV (7.2 across c and 7.1 along c). The mean ε₁ first rises through zero at 1.98 eV, but with an ε₂ of 5.5 that is too damped to count as a plasmon. The lowest zero that is sharp, or has little loss, is the plasmon at 18.07 eV.", "Up to 8 eV, the mean ε₂ of the transitions between bands has local peaks of 14 at 2.8 eV and 9.8 at 5.4 eV. It is already over 1 at 0.3 eV, the lowest energy that is looked at, so no onset is given. A clear window, in which it stays under 1 just above the plasmon, is looked for only where the plasmon lies under 5 eV.", "At 633 nm, depending on the polarisation, it reflects 32% across c and 37% along c, a contrast of 5 points.", "Between 0.5 and 5 eV, a small sphere of it in water absorbs with its most prominent peak at 1.81 eV, where its cross-section for each volume is 39 μm² per μm³ and ε is −3.3 + 4.8i for the polarisation that absorbs most. The sphere's plasmon needs ε₁ near −3.5 and a small ε₂.", "From 3.48 eV to 3.83 eV, ε₁ is negative for one polarisation and positive for another, and that is the widest of several such stretches. But to count as hyperbolic it has to be larger in size than ε₂ in both, and no such range is 0.05 eV wide. Within that stretch it comes nearest at 3.71 eV, where ε is 0.74 + 8.4i across c and −0.67 + 7.9i along c."]}, "run_times": {"this_property": ["r²SCAN single point with independent-particle optics (8 atoms, 576 k-points, 97 bands, k·p interpolation between the k-points): 71 s on 4 vCPUs (AMD EPYC)."]}}